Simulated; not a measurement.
{"property": "capture of carriers at a defect's level", "host": "silicon", "formula": "Si", "space_group": "Fd-3m", "defect": "an interstitial N next to an interstitial O", "symbol": "N_i–O_i", "level": "(+1/0)", "series": ["Capture at the levels of N_i–O_i in silicon", "Capture at the (+1/0) level of N_i in silicon, alone and with a neighbouring defect", "Capture at the (+1/0) level of O_i in silicon, alone and with a neighbouring defect"], "method": "Every value is calculated by DFT, and not measured, in our plane-wave PAW DFT code. Each is under its method's name: the screened hybrid HSE06; DD-r²SCAN, which is r²SCAN with a share of 1/ε∞ = 0.089 of unscreened exact exchange; the middle-range hybrid HISS; or plain r²SCAN, whose gap is too narrow. The cell has 216 sites, on r²SCAN's lattice, with a shifted 2×2×2 k-mesh and smooth cutoffs centred on 510 eV (HSE06 and HISS) and 540 eV (DD-r²SCAN and r²SCAN). Each charge's start came from a search of many sites, shapes and spins in r²SCAN and HSE06, on an earlier build. HSE06 relaxed those starts. To find two states that a downhill path joins, one charge's structure is then given the other charge and relaxed. Each method relaxed both states at those spins, and followed each along the line through the minima, with closed shells kept unpolarised. Lower electronic states were searched for at both minima's structures, and not at the other points. The points take a looser SCF tolerance than the default, which moved a test's energy by under 0.2 meV. Where the carrier leaves its orbital on the defect, the difference of the two curves is extended as a straight line. Levels have Kumagai and Oba's correction (Phys. Rev. B 89, 195205), and count from that method's own band edges. Cross-sections follow Alkauskas, Yan and Van de Walle (Phys. Rev. B 90, 075202), on each method's anharmonic curves. All take HSE06's electron–phonon coupling with the bands within 26 meV of the edge, uncorrected for the cell's charge, and a point charge's Sommerfeld factor at HSE06's harmonic mean mass. That analysis is by our own code. There is no spin–orbit coupling, dispersion term, vibrational entropy or narrowing of the gap by vibrations.", "lab_check": {"result": "This kind missed most of the marks that were set before it was compared with measurements. Only its levels passed. The figures are HSE06's, mostly for Si, Ge and GaN, and no gate oxide or silicon nitride was checked.", "levels": "Passed in HSE06 and DD-r²SCAN, and missed in the other two. 55 of 57 were found, and missed by 0.13 eV on average (10% of the gap), and by up to 0.67. DD-r²SCAN's missed by 0.13, HISS's by 0.18 and r²SCAN's by 0.28. Differences within a host missed by 0.14 eV, which is 90% of their mean size, though those over 0.2 eV had the right sign in 93% of pairs. The only three in oxides (Ga₂O₃ and ZnO) were all about 0.4 eV too shallow (34 to 71% of their depth). HSE06's gaps of GaN and AlN are 8% too narrow, and the other hybrids' 5 to 16% too wide. Oxides' gaps may be further off.", "relaxation_energies": "Missed. 20 were too large by 0.17 eV on average (53% of the measured mean), as an offset and not a factor, and the other hybrids' were larger still. In GaN about 0.07 eV of that comes from how the measured ones are defined. Changes within a host were good to 28%, and those over 0.1 eV had the right sign in 96% of pairs. Ten phonon energies were 37% too low, largely as they leave out the ions beyond the cell.", "light": "Missed. All 16 energies were too low, by 0.45 eV on average (17%; DD-r²SCAN's missed by 12% and HISS's by 11%) and by up to 1.3 in ZnO, though changes over 0.2 eV within a host all had the right sign. Ten widths in GaN were within 11% on average, but their order was unreliable.", "cross_sections": "Missed badly. 30 of 44 got a value. The 16 that release under three times their relaxation energy were off by a median factor of 10, and by up to 10⁵. The other 14 were off by a median factor of about 6,000, and by up to 10¹⁰ or more, nearly all too low, as were all 7 at attractive centres.", "barriers": "Missed. The cross-sections' own had a value for only 11, which missed by 0.02 eV on average, or as much as their size. Of the 16 classical barriers on the curves, 8 were under 0.1 eV, and the rest were 0.12 to 2.3 eV. So a high barrier or a small cross-section here doesn't show that the real capture is slow."}, "known_error": "A random sample, of 69 levels of 25 defects, was repeated in HSE06 in a cell about twice as large, at one k-point. In gaps over 2 eV the levels moved by 0.3% of the gap on average, the relaxation energies by 1.5% of their mean and the barriers by 5% of theirs. In narrower gaps those were 1.3%, 7% and 27%, the last mostly in a few cases. Cross-sections typically moved under twofold, but at worst by over 10⁵ (in Ge). By the later, fuller set of those repeats, about one in nine distances between the minima, and one in seven Huang–Rhys factors, moved by 10% or more. Searching 26 crossings in all coordinates changed their barriers by about 20% of their mean, and lowered 5 by over 0.1 eV. In a small cell, VASP's HSE06 repeated 172 sums of the two relaxation energies to 0.3% of their mean in the wider gaps, and to 0.5% in the narrower. In one more it ended in another electronic state, and was 55% higher. A barrier that rests on an extended curve is rough. Searching 61 defects again, with three times the random moves, found a lower state at 7 of their 183 stable charges (4%).", "definitions": "Q is the mass-weighted distance along the straight line from the higher charge's minimum (x = 0) to the lower's (x = 1). A charge's relaxation energy is its energy at the other's structure above its own minimum. Its phonon energy is from the cell's curvature along Q about that minimum, and its Huang–Rhys factor counts the phonons in its relaxation. A barrier on the curves is the least classical energy at which the two states meet, with the carrier at its band's edge. Tunnelling or a crossing off the line can make a real activation energy far lower, and a repulsive centre's field adds to it. Marcus's is (released − λ)²/4λ, for the mean relaxation energy λ, where the two are within twofold. A capture is inverted if it releases more than the final charge's relaxation energy. Light's energies are vertical ones, between the level and that band's edge. They're given where they lie in the gap and both charges keep the carrier on the defect, and don't show that it glows. A width is at half height, for a Gaussian. It takes one vibration along the line for all those in the cell, and so is narrower than they would give wherever soft and stiff ones both take part. A cross-section is for direct capture by many phonons alone, into one final structure, and is the coefficient over √(3kT/m), with the density-of-states mass. It leaves out capture through excited or hydrogen-like states, other vibrations, Auger capture and light, so a real one can be far larger. The carrier is taken to be in its band, though many oxides trap holes by themselves. A host's atom between the sites, with an empty site beside it, has sometimes just swung aside by about 1 Å, with its bonds whole. A small v is a vacancy.", "notes_with_values_in_HSE06_unless_they_name_another_method": ["Some of these results are doubtful; see the notes after them."], "band_gap_eV": {"HSE06": 1.14, "DD-r²SCAN": 1.15, "HISS": 1.42, "r²SCAN": 0.77}, "level_above_valence_band_eV": {"HSE06": 1.1, "DD-r²SCAN": 0.99, "HISS": 1.32, "r²SCAN": 0.76}, "distance_between_the_minima_u½Å": {"HSE06": 4.74, "DD-r²SCAN": 4.67, "HISS": 4.59, "r²SCAN": 4.65}, "longest_move_of_an_atom_Å": {"HSE06": 0.8, "DD-r²SCAN": 0.79, "HISS": 0.77, "r²SCAN": 0.78}, "states": [{"charge": 1, "net_spin_μB": 0, "structure_in_HSE06": "One N lies between the sites, with 3 Si at 1.71 to 1.75 Å. One O lies between the sites, with 3 Si at 1.76 to 1.83 Å. Those two atoms are 2.42 Å apart. Of the host's other atoms, these have drawn apart: Si–Si from 2.36 to 3.19 Å and Si–Si from 2.36 to 3.09 Å.", "relaxation_energy_eV": {"HSE06": 0.8, "DD-r²SCAN": 0.76, "HISS": 0.87, "r²SCAN": 0.7}, "phonon_energy_meV": {"HSE06": 49, "DD-r²SCAN": 48, "HISS": 51, "r²SCAN": 47}, "Huang_Rhys_factor": {"HSE06": 16.0, "DD-r²SCAN": 16.0, "HISS": 17.0, "r²SCAN": 15.0}}, {"charge": 0, "net_spin_μB": 1, "structure_in_HSE06": "One N lies between the sites, with 3 Si at 1.72 to 1.75 Å. One O lies between the sites, with 2 Si at 1.64 to 1.65 Å. Those two atoms are 2.64 Å apart. Of the host's other atoms, these have drawn apart: Si–Si from 2.36 to 3.12 Å.", "relaxation_is_a_rough_one_from_an_extended_curve_in": "HSE06, DD-r²SCAN, HISS and r²SCAN", "relaxation_energy_eV": {"HSE06": 0.33, "DD-r²SCAN": 0.39, "HISS": 0.45, "r²SCAN": 0.27}, "phonon_energy_meV": {"HSE06": 23, "DD-r²SCAN": 24, "HISS": 25, "r²SCAN": 23}, "Huang_Rhys_factor": {"HSE06": 14.0, "DD-r²SCAN": 16.0, "HISS": 18.0, "r²SCAN": 12.0}}], "electron_capture": {"reaction": "N_i–O_i(+1) + e⁻ → N_i–O_i(0)", "centre": "attractive", "energy_released_eV": {"HSE06": 0.04, "DD-r²SCAN": 0.16, "HISS": 0.1, "r²SCAN": 0.01}, "barrier_rests_on_an_extended_curve_in": "HSE06, DD-r²SCAN, HISS and r²SCAN", "barrier_on_the_curves_eV": {"HSE06": 0.19, "DD-r²SCAN": 0.12, "HISS": 0.21, "r²SCAN": 0.19}, "Marcus's_barrier_eV": {"DD-r²SCAN": 0.07, "HISS": 0.12}, "absorbed_light_that_frees_the_carrier_eV": {"HSE06": 0.84, "DD-r²SCAN": 0.92, "HISS": 0.97, "r²SCAN": 0.71}, "doubts_on_the_cross_section": "An attractive centre often captures much faster through its hydrogen-like states.", "direct_multiphonon_cross_section_at_300_K_cm²": {"HSE06": 1.8e-16, "DD-r²SCAN": 7.2e-15, "HISS": 1.8e-16, "r²SCAN": 1.7e-16}, "its_range_among_the_hybrids_in_decades": 1.6, "in_HSE06": {"coupling_eV_per_u½Å": 0.025, "coupling_taken_at": "N_i–O_i(0)", "Sommerfeld_factor_at_300_K": 7.4, "coefficient_at_300_K_cm³_per_s": 3.7e-09, "cross_section_cm²": {"150 K": 4.3e-19, "450 K": 1.2e-15}, "its_activation_energy_near_300_K_eV": 0.15}}, "hole_capture": {"reaction": "N_i–O_i(0) + h⁺ → N_i–O_i(+1)", "centre": "neutral", "energy_released_eV": {"HSE06": 1.1, "DD-r²SCAN": 0.99, "HISS": 1.32, "r²SCAN": 0.76}, "barrier_on_the_curves_eV": {"HSE06": 0.61, "DD-r²SCAN": 0.29, "HISS": "not found, as the level stops moving", "r²SCAN": 0.01}, "Marcus's_barrier_eV": {"DD-r²SCAN": 0.08, "HISS": 0.17}, "emitted_light_eV": {"HSE06": 0.3, "DD-r²SCAN": 0.23, "HISS": 0.46, "r²SCAN": 0.06}, "its_width_at_0_K_eV": {"HSE06": 0.13, "DD-r²SCAN": 0.13, "HISS": 0.16}, "direct_multiphonon_cross_section_at_300_K_cm²": {"HSE06": 3.5e-18, "DD-r²SCAN": 5.7e-17}, "its_range_among_the_hybrids_in_decades": 1.2, "in_HSE06": {"coupling_eV_per_u½Å": 0.029, "coupling_taken_at": "N_i–O_i(0)", "Sommerfeld_factor_at_300_K": 1.0, "coefficient_at_300_K_cm³_per_s": 5.5e-11, "cross_section_cm²": {"150 K": 5.6e-19, "450 K": 1.4e-17}, "its_activation_energy_near_300_K_eV": 0.08}}, "agreement_between_methods": {"the_level_lies": {"in the gap's upper half": "HSE06, DD-r²SCAN, HISS and r²SCAN"}, "the_lower_barrier_on_the_curves_is": {"the electron's": "HSE06 and DD-r²SCAN", "the hole's": "r²SCAN"}, "the_electron's_capture_is": {"not inverted": "HSE06, DD-r²SCAN, HISS and r²SCAN"}, "the_hole's_capture_is": {"inverted": "HSE06, DD-r²SCAN, HISS and r²SCAN"}, "range_of_λ_among_the_hybrids_as_percent_of_its_mean": 16}, "atoms_in_HSE06": {"orbital_that_takes_the_carrier": "By Löwdin's projections at x = 0.43 and one k-point, which can make like atoms differ, it has 36% on Si1 (mostly p), and 12% on the half of the atoms that is furthest from the defect.", "bonds_and_near_distances_that_change_most_Å_from_+1_to_0": ["Si1–O1 1.828 → 2.877", "Si1–Si2 2.561 → 2.941", "Si4–O1 1.781 → 1.651", "Si2–O1 1.760 → 1.636", "Si5–Si4 2.422 → 2.384", "Si6–Si5 2.410 → 2.380"], "columns": "atom | place at x = 0, in Å from the defect's middle | move to x = 1, in Å | moments at x = 0 and 1, in μB", "nearest_atoms": ["N1 | 0.80 -0.80 -0.44 | 0.02 -0.02 0.00 | 0.00 0.03", "O1 | -0.80 0.80 0.44 | -0.17 0.18 -0.12 | 0.00 0.01", "Si1 | 0.39 -0.39 1.17 | 0.56 -0.56 0.10 | 0.00 0.37", "Si2 | -0.32 0.32 -1.18 | -0.02 0.02 0.14 | 0.00 0.01", "Si3 | 1.98 -1.98 -0.94 | 0.00 0.00 -0.07 | 0.00 0.04", "Si4 | -2.00 2.00 0.94 | -0.07 0.07 -0.05 | 0.00 0.00", "Si5 | -3.29 3.29 -0.66 | -0.07 0.07 0.01 | 0.00 0.00", "Si6 | -4.70 4.70 0.68 | -0.04 0.04 0.00 | 0.00 0.00", "Si7 | 4.70 -4.70 -0.69 | -0.02 0.02 0.02 | 0.00 0.05"]}, "curves_in_HSE06": {"columns": "x | Q in u½Å | the cell's energy in eV above its own minimum, of N_i–O_i(+1) | of N_i–O_i(0). Brackets mark a point that the curve leaves out, as one charge's electrons are changing their state there or before it, and a dash one that wasn't obtained.", "points": ["-0.42 | -2.00 | 2.686 | (2.765)", "-0.34 | -1.63 | 1.460 | (1.543)", "-0.25 | -1.19 | 0.617 | (0.701)", "-0.21 | -0.99 | 0.386 | (0.470)", "0.00 | 0.00 | 0.000 | (0.078)", "0.14 | 0.68 | 0.078 | (0.133)", "0.29 | 1.35 | 0.225 | (0.209)", "0.43 | 2.03 | 0.370 | 0.218", "0.57 | 2.71 | 0.489 | 0.167", "0.71 | 3.39 | 0.589 | 0.092", "0.86 | 4.06 | 0.684 | 0.027", "1.00 | 4.74 | 0.797 | 0.000", "1.34 | 6.34 | 1.224 | 0.201", "1.57 | 7.45 | 1.711 | 0.614", "1.85 | 8.75 | 2.514 | 1.401", "2.14 | 10.14 | (3.685) | 2.618"]}, "host_crystal": {"primitive_cell_Å": ["0.0000 2.7221 -2.7221", "-2.7221 -2.7221 0.0000", "0.0000 2.7221 2.7221"], "supercell_matrix": [[-3, -6, -3], [-3, 0, 3], [-3, 0, -3]], "nearest_image_Å": 16.3, "means_over_directions_in_HSE06": {"optical_permittivity": 11.22, "static_permittivity": 11.2}, "masses_of_one_band_and_valley_in_HSE06": {"electron": {"density_of_states": 0.32, "harmonic_mean": 0.26}, "hole": {"density_of_states": 0.57, "harmonic_mean": 0.22}}}, "notes_on_the_results": {"notes_with_values_in_HSE06_unless_they_name_another_method": ["N_i–O_i(0) is never the lowest charge (a negative U), by at least 0.04 eV: +1 and -1 are equal at 1.06 eV from the valence band's edge.", "In HSE06, DD-r²SCAN, HISS and r²SCAN an atom moves by over 0.6 Å, so one straight vibration describes the change only roughly.", "In DD-r²SCAN the curves leave out one or more points at or between the minima, from where the energy or slope breaks from their trend, so barriers beyond that are less sure.", "In HISS the level stops moving along the line before it reaches the valence band. An excited state, which an extended curve may follow, or other motions could still take it there, so this doesn't show that holes are captured slowly."]}, "run_times": ["HSE06 relaxation and search for lower electronic states in our DFT code, 3 runs (218 atoms): 45 to 64 s each on one H100.", "HSE06 in our DFT code: both charges' relaxations, the points of both curves, and the searches for lower electronic states (218 atoms): 680 s on one H100.", "HSE06 relaxation of the perfect supercell, and band edges in the primitive cell, in our DFT code (216 atoms): 22 s on one H200.", "HSE06 electron–phonon couplings with the band edges in our DFT code (218 atoms): 425 s on one H100.", "DD-r²SCAN in our DFT code: both charges' relaxations, the points of both curves, and the searches for lower electronic states (218 atoms): 1,046 s on one H100.", "DD-r²SCAN relaxation of the perfect supercell, and band edges in the primitive cell, in our DFT code (216 atoms): 25 s on one H200.", "HISS in our DFT code: both charges' relaxations, the points of both curves, and the searches for lower electronic states (218 atoms): 709 s on one H100.", "HISS relaxation of the perfect supercell, and band edges in the primitive cell, in our DFT code (216 atoms): 36 s on one H200.", "r²SCAN in our DFT code: both charges' relaxations, the points of both curves, and the searches for lower electronic states (218 atoms): 5,835 s on 32 vCPUs (AMD EPYC 9755).", "r²SCAN relaxation of the perfect supercell, and band edges in the primitive cell, in our DFT code (216 atoms): 52 s on 32 vCPUs (AMD EPYC)."]}